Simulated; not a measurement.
{"formula": "NiBr2F8", "space_group": "P-1", "property": "relaxed structure and formation energy", "method": {"name": "r²SCAN+rVV10", "program": "dft", "known_error": "On crystals of molecules or chains in our tests, it missed measured formation enthalpies by 0.07 eV per atom and volumes by 3% on average; but in 131 F-rich crystals, r²SCAN+rVV10, mostly without a U, made every volume smaller than the measured one, by 6% on average. Its competing phases and elements may have used any of our builds. Put on one zero, their energies agreed within 0.13 meV per atom in nine of ten, but about one magnetic run in fifty ended in another state."}, "notes": ["The hull is built from a list of measured and predicted phases of these elements, in the same method. Most of those were relaxed by a learned potential and then loosely by DFT, which in a few left the potential's cell as it was.", "In our tests the cohesive energies of 22 transition metals missed by 0.4 eV per atom on average, and a compound carries its elements' errors in proportion.", "A label such as F1 counts that element's sites, in the structure's order.", "Our list of phases has no other structure of this formula, so none was compared.", "Its gap is called direct or indirect in the zone of the magnetic cell, which is twice as large as the crystal's primitive cell and folds its bands.", "Without a U, the gap in r²SCAN+rVV10 of a compound with moments on an open d shell can be several times too narrow.", "r²SCAN+rVV10 can choose the wrong magnetic order, or give one to a crystal that really has none."], "caution": "Some of these results are doubtful; see the notes after them.", "values": {"formation_energy_eV_per_atom": -1.229, "energy_above_hull_meV_per_atom": 90, "cohesive_energy_eV_per_atom": 2.59, "band_gap_eV": 2.76, "gap_is_direct": false, "least_direct_gap_eV": 2.78, "density_g_per_cm3": 3.68, "volume_Å3_per_atom": 15.18, "magnetic_order": "antiferromagnetic", "kind_of_order_is_decided_in_this_method": false, "net_moment_μB_per_formula_unit": 0.0, "dimensions_of_bonding": 1, "is_polar": false, "nearest_neighbours_Å": {"Br–F": 1.79, "Ni–F": 1.96}, "neighbours": {"Ni": "6 F (2 at 1.96, 2 at 2.00 and 2 at 2.10 Å) [NiF₆ octahedron, angles 76 to 104°]", "Br": "4 F at 1.79 to 2.05 Å [BrF₄ square, uneven bonds, angles 79 to 97°]", "F1": "1 Ni at 1.96 Å and 1 Br at 2.05 Å (Ni–F–Br 97°)", "F2": "1 Br at 1.91 Å and 1 Ni at 2.10 Å (Br–F–Ni 97°)", "F3": "1 Br at 1.99 Å and 1 Ni at 2.00 Å (Br–F–Ni 121°)", "F4": "1 Br at 1.79 Å"}, "lowest_mixture_of_other_formulas": [{"formula": "BrF3", "space_group": "Cmc2_1", "share_of_atoms": 0.727, "formation_energy_eV_per_atom": -0.96, "structure_is_from": "the Materials Project"}, {"formula": "NiF2", "space_group": "P4_2/mnm", "share_of_atoms": 0.273, "formation_energy_eV_per_atom": -2.276, "structure_is_from": "the Materials Project"}], "energy_above_that_mixture_meV_per_atom": 90}, "structure": {"cell": {"a": 5.591, "b": 5.675, "c": 5.98, "alpha": 79.13, "beta": 70.06, "gamma": 69.91}, "sites": [["Ni", "1a", 0, 0, 0], ["Br", "2i", 0.428, 0.8123, 0.2437], ["F", "2i", 0.1238, 0.1314, 0.206], ["F", "2i", 0.1943, 0.6739, 0.1793], ["F", "2i", 0.3278, 1.0158, 0.7306], ["F", "2i", 0.337, 0.4925, 0.7329]], "relaxed_in": "r²SCAN+rVV10", "before_relaxation": {"source": "a calculated one from the Alexandria database", "space_group": "P-1", "cell": {"a": 5.652, "b": 5.971, "c": 6.361, "alpha": 83.14, "beta": 69.12, "gamma": 69.41}, "sites": [["Ni", "1a", 0, 0, 0], ["Br", "2i", 0.4189, 0.8351, 0.2363], ["F", "2i", 0.1194, 0.14, 0.1968], ["F", "2i", 0.1886, 0.6987, 0.1695], ["F", "2i", 0.3476, 0.9908, 0.7384], ["F", "2i", 0.3491, 0.4577, 0.7331]]}}, "notes_on_the_results": {"notes": ["DFT reaches this structure both by itself and after a learned potential has taken the relaxation's first steps. No distortion of lower symmetry was looked for, except any that an order of spins or orbitals brings, so the crystal may be unstable against one.", "The lowest orders that were compared lie within 1 meV per magnetic atom of each other, so in this method the crystal would order only below about 10 K, if at all, unless other pairs of spins couple more strongly.", "Through its 6 F, Ni shares edges with 2 Br, and corners with 2 Br. Through its 4 F, Br shares an edge with 1 Ni, and a corner with 1 Ni.", "The strongest bonds, judged by their lengths, form chains, and the shortest contact between those is F–F at 2.68 Å.", "The formation energy is relative to ferromagnetic fcc Ni, solid Br₂ and F₂ molecules.", "The magnetic order is undecided, since the lowest states are too close to rank with confidence.", "The gap depends on the order: in r²SCAN+rVV10 and on the same k-points, another state, with a net moment of 2.0 μB per formula unit, has a gap that is 0.17 eV narrower."]}, "run_times": {"relaxation_and_ground_state": ["The learned potential PET-OMat, first guess at the structure, which DFT may not use (11 atoms): 9 s on 4 vCPUs (Intel Xeon).", "r²SCAN+rVV10 single point, 7 runs (11 atoms): from 4 s (36 k-points, light settings) to 32 s (48 k-points, spin-polarised) on 4 vCPUs, summing to 72 s.", "r²SCAN+rVV10 single point, 15 runs (spin-polarised): from 5 s (22 atoms, 24 k-points, light settings) to 14 s (22 atoms, 72 k-points, light settings) on 16 vCPUs, summing to 2.1 min.", "r²SCAN+rVV10 relaxation, 9 runs (spin-polarised): from 5 s (11 atoms, 36 k-points, 2 steps) to 31 s (22 atoms, 144 k-points, 2 steps) on 16 vCPUs, summing to 2.8 min.", "r²SCAN+rVV10 single point with band energies, 2 runs (22 atoms, 144 k-points, spin-polarised): 61 s (bands at 30 k-points) and 70 s (bands at 145 k-points) on 16 vCPUs (Intel Xeon).", "Together these used 2.0 vCPU-hours."]}}